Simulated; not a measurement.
{"material": "amorphous Al₅₈Ge₃₅B₇ oxide", "family": "silicate glasses and oxynitrides", "design": {"base": "Al", "second": "Ge", "second_percent": 35, "third": "B", "third_percent": 7, "fourth": null, "fourth_percent": 0, "nitrogen": 0}, "nominal_atomic_percent": {"Al": 21.68, "B": 2.62, "Ge": 13.08, "O": 62.62}, "method": "One cell of this glass, which learned potentials quenched from the melt and DFT then relaxed. One cell's values scatter about the glass's. Springs kept the hot anions from pairing. So fast a quench leaves more disorder than a real glass has, and the composition may really crystallise or unmix. VASP then calculated the cells in r²SCAN+rVV10 at one k-point, without spin. A cell counts as relaxed if no force is over 0.15 eV/Å. A learned potential proposes how the ions follow a strain or a field, and directions in which it slides are pinned. That can leave one cell's modulus a fifth too high. The moduli are Voigt's averages, an upper bound. Neighbours are counted within 1.32 times the cation's usual distance to its three nearest anions, and their means are over the cations. The mean bond length averages each kind of bond's median. The formation energy is from the elements' crystals and molecules, whose runs had their own cutoff and k-meshes, with no correction. The electrons' responses are plain r²SCAN's. The spectrum is of independent electrons on a finer mesh, with the empty bands raised by HSE06's shift. Tauc's line is fitted where α is 30,000 to 200,000 per cm, and no gap is given where it ends well below the cells' lowest transitions. The index is at 633 nm, from ε∞ in a finite field, with that spectrum's dispersion.", "check_against_measurements": {"summary": "Against measurements on dense films and bulk glasses of oxides and oxynitrides, this method's mean error, and its root-mean-square error in a change, were: density 1% low and 5% (45 cases); Young's modulus 18% low and 21% (29 cases); index 1% high and 3% (34 cases); dielectric constant κ 3% low and 37% (76 cases); Tauc gap 13% low and 23% (31 cases, and 1 with no value). Over amorphous materials of all sorts, they were 1% high and 2% for 50 bond lengths, and 1% high and 13% for 53 coordination numbers. No formation energy or thermal conductivity was compared.", "properties": {"density": {"bar": "met", "least_change_taken_as_resolved": "12%"}, "Young's modulus": {"bar": "missed, with an error in a change of 21% (23% among films), against a bar of 11% and 64% for predicting no change", "least_change_taken_as_resolved": "26%"}, "refractive index": {"bar": "missed, with an error in a change of 4.1% among films, against a bar of 3.5% and 19% for predicting no change", "least_change_taken_as_resolved": "7%"}, "dielectric constant κ": {"bar": "missed, with an error in a change of 37% (45% among films), against a bar of 15% and 90% for predicting no change", "least_change_taken_as_resolved": "45%"}, "Tauc gap": {"bar": "missed, with an error in a change of 23%, against a bar of 9% and 39% for predicting no change", "least_change_taken_as_resolved": "26%"}, "mean bond length": {"bar": "missed, with an error in a change of 2.7% among films, against a bar of 2% and 22% for predicting no change", "least_change_taken_as_resolved": "4%"}, "mean coordination number": {"bar": "missed, with an error in a change of 13% (15% among films), against a bar of 10% and 69% for predicting no change", "least_change_taken_as_resolved": "17%"}}}, "atoms_in_the_cell": {"Al": 22, "B": 2, "Ge": 13, "O": 62}, "density_g_per_cm3": 3.638, "mean_coordination": 4.378, "mean_bond_length_angstrom": 1.781, "formation_energy_ev_per_atom": -2.567, "static_dielectric_constant": 9.342, "refractive_index": 1.702, "tauc_gap_ev": 4.74, "electronic_dielectric_constant": 2.845, "hse06_gap_between_levels_at_gamma_ev": 4.597, "failures": ["It gave no elastic constants. They came out unstable, which this method's noise can cause."], "structure_from_the_learned_potential": {"cubic_cell_side_angstrom": 10.552, "positions_angstrom": {"Al": [[8.705, 3.267, 0.86], [6.548, 6.579, 6.179], [9.278, 2.782, 8.213], [6.611, 2.252, 9.443], [3.503, 8.156, 6.243], [10.405, 10.11, 4.422], [7.521, 1.044, 2.615], [1.723, 2.318, 8.174], [10.106, 10.033, 8.1], [1.153, 6.182, 5.558], [1.285, 5.228, 2.748], [4.166, 3.273, 8.783], [1.97, 2.403, 2.242], [9.919, 5.132, 7.187], [9.063, 5.918, 1.263], [7.257, 8.795, 2.01], [1.171, 6.841, 8.506], [1.095, 4.14, 10.316], [6.208, 9.412, 4.838], [10.184, 8.052, 2.466], [8.472, 7.219, 8.868], [0.769, 3.177, 5.129]], "B": [[6.586, 4.717, 2.266], [7.118, 3.898, 7.227]], "Ge": [[6.286, 3.346, 4.828], [8.065, 10.361, 9.967], [10.328, 0.632, 1.262], [4.926, 1.809, 1.207], [3.551, 9.659, 0.841], [4.27, 6.364, 8.19], [2.054, 7.108, 0.878], [8.945, 7.876, 5.738], [6.154, 6.584, 0.344], [2.284, 9.833, 8.421], [3.623, 2.06, 5.997], [8.073, 1.04, 6.008], [3.082, 10.05, 4.154]], "O": [[8.268, 2.658, 9.82], [7.168, 7.801, 4.989], [3.93, 0.93, 4.712], [3.718, 2.343, 2.255], [1.174, 5.575, 7.202], [10.079, 3.506, 6.338], [2.534, 6.363, 2.343], [5.92, 7.98, 1.307], [5.027, 2.58, 10.171], [7.93, 4.572, 1.886], [7.814, 7.167, 7.238], [7.876, 6.419, 10.36], [9.89, 4.518, 0.407], [2.808, 9.769, 2.443], [10.378, 6.18, 2.469], [9.11, 1.839, 1.88], [9.829, 6.327, 5.757], [6.164, 3.412, 8.19], [6.731, 0.534, 9.204], [7.356, 2.701, 6.264], [3.746, 1.859, 7.753], [3.358, 9.699, 7.09], [8.354, 4.328, 7.833], [6.184, 4.568, 3.536], [1.12, 2.232, 3.729], [0.699, 8.182, 1.025], [3.939, 4.754, 7.936], [6.632, 2.127, 1.47], [4.439, 8.955, 4.781], [5.718, 5.178, 1.291], [7.809, 10.214, 1.128], [1.542, 3.969, 1.547], [10.225, 9.991, 2.544], [4.943, 7.086, 6.659], [6.912, 9.938, 3.315], [6.936, 1.915, 4.046], [6.654, 4.828, 6.158], [9.261, 0.846, 4.757], [2.902, 10.416, 9.945], [2.522, 3.233, 9.524], [8.651, 8.986, 9.031], [5.555, 6.742, 9.286], [9.791, 0.335, 10.107], [0.272, 3.209, 8.866], [1.291, 1.345, 1.026], [8.54, 7.624, 1.912], [9.024, 1.08, 7.596], [1.098, 0.604, 8.06], [1.248, 4.807, 4.458], [1.643, 5.958, 10.075], [0.863, 8.717, 8.536], [6.818, 10.41, 6.112], [1.968, 2.639, 6.335], [9.65, 9.3, 6.5], [2.228, 7.456, 5.342], [9.824, 8.4, 4.22], [2.895, 7.401, 8.099], [9.959, 6.404, 8.584], [1.525, 10.106, 4.863], [4.64, 3.338, 5.412], [3.465, 7.99, 0.311], [5.0, 0.049, 1.069]]}}, "structure_relaxed_by_dft": {"cubic_cell_side_angstrom": 10.521, "positions_angstrom": {"Al": [[8.656, 3.247, 0.847], [6.52, 6.574, 6.14], [9.251, 2.764, 8.154], [6.573, 2.229, 9.401], [3.488, 8.136, 6.211], [10.357, 10.046, 4.457], [7.555, 1.053, 2.655], [1.729, 2.321, 8.159], [10.08, 10.017, 8.061], [1.147, 6.158, 5.543], [1.295, 5.2, 2.744], [4.155, 3.273, 8.793], [1.964, 2.388, 2.235], [9.891, 5.107, 7.183], [9.035, 5.894, 1.253], [7.249, 8.784, 2.003], [1.165, 6.829, 8.482], [1.079, 4.131, 10.286], [6.183, 9.37, 4.814], [10.166, 8.034, 2.44], [8.436, 7.201, 8.832], [0.744, 3.157, 5.114]], "B": [[6.545, 4.696, 2.248], [7.081, 3.906, 7.236]], "Ge": [[6.253, 3.358, 4.838], [8.041, 10.342, 9.921], [10.317, 0.607, 1.252], [4.935, 1.805, 1.249], [3.573, 9.619, 0.836], [4.254, 6.364, 8.169], [2.068, 7.081, 0.882], [8.921, 7.839, 5.709], [6.127, 6.577, 0.342], [2.294, 9.806, 8.385], [3.601, 2.055, 5.989], [8.014, 1.042, 5.961], [3.071, 10.024, 4.14]], "O": [[8.237, 2.614, 9.772], [7.139, 7.765, 4.939], [3.935, 0.933, 4.698], [3.711, 2.35, 2.279], [1.178, 5.551, 7.185], [10.012, 3.475, 6.322], [2.556, 6.329, 2.348], [5.899, 7.966, 1.323], [5.018, 2.565, 10.175], [7.892, 4.565, 1.872], [7.79, 7.159, 7.196], [7.851, 6.399, 10.322], [9.849, 4.491, 0.394], [2.809, 9.717, 2.433], [10.371, 6.161, 2.436], [9.109, 1.832, 1.866], [9.8, 6.285, 5.746], [6.117, 3.445, 8.209], [6.673, 0.513, 9.17], [7.287, 2.683, 6.303], [3.724, 1.866, 7.751], [3.361, 9.688, 7.038], [8.32, 4.334, 7.835], [6.137, 4.551, 3.519], [1.102, 2.22, 3.715], [0.732, 8.185, 1.02], [3.898, 4.754, 7.953], [6.637, 2.145, 1.531], [4.426, 8.917, 4.749], [5.674, 5.156, 1.264], [7.802, 10.192, 1.118], [1.535, 3.949, 1.539], [10.187, 9.949, 2.548], [4.919, 7.066, 6.623], [6.916, 9.921, 3.315], [6.935, 1.906, 4.096], [6.63, 4.826, 6.141], [9.202, 0.83, 4.696], [2.954, 10.38, 9.897], [2.51, 3.219, 9.527], [8.621, 8.964, 8.974], [5.563, 6.77, 9.234], [9.777, 0.326, 10.057], [0.267, 3.226, 8.815], [1.323, 1.311, 1.017], [8.522, 7.601, 1.888], [8.993, 1.061, 7.554], [1.104, 0.612, 8.041], [1.231, 4.783, 4.45], [1.637, 5.943, 10.041], [0.859, 8.697, 8.503], [6.789, 10.344, 6.105], [1.944, 2.633, 6.318], [9.661, 9.287, 6.432], [2.21, 7.438, 5.313], [9.801, 8.339, 4.193], [2.881, 7.406, 8.064], [9.927, 6.398, 8.551], [1.518, 10.088, 4.857], [4.598, 3.351, 5.405], [3.488, 7.946, 0.294], [5.016, 0.045, 1.108]]}}, "run_times": ["melt and quench on the learned potential PET-MAD-S 1.6 (with VASP's single points, to correct its pressure), 6 runs (99 atoms): 6,794 to 10,158 s each on 4 vCPUs (AMD EPYC).", "r²SCAN+rVV10 relaxation in VASP, 6 runs (99 atoms): 348 to 4,603 s each on 16 vCPUs (AMD EPYC, Intel Xeon).", "r²SCAN response to a field in VASP, 4 runs (99 atoms): 641 to 2,269 s each on 16 vCPUs (AMD EPYC, Intel Xeon).", "r²SCAN+rVV10 force constants in VASP, 4 runs (99 atoms): 620 to 1,228 s each on 16 vCPUs (AMD EPYC, Intel Xeon).", "r²SCAN+rVV10 elastic constants in VASP, 5 runs (99 atoms): 1,313 to 2,722 s each on 16 vCPUs (AMD EPYC, Intel Xeon).", "HSE06 levels in VASP, 4 runs (99 atoms): 119 to 691 s each on 16 vCPUs (AMD EPYC, Intel Xeon).", "r²SCAN optical spectrum in VASP, 4 runs (99 atoms): 605 to 899 s each on 16 vCPUs (AMD EPYC, Intel Xeon).", "r²SCAN+rVV10 elastic constants in VASP, with no result: 1,123 s on 16 vCPUs (AMD EPYC)."]}